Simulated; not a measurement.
{"formula": "SrCa2WO6", "space_group": "R3", "property": "large polarons", "method": {"name": "r²SCAN, by Fröhlich's model and Feynman's solution of it, from the band masses, the Born charges and the vibrations at Γ", "program": "dft", "known_error": "In our tests on six simple semiconductors and halides, the electrons' coupling lay within 20% of the value that follows from measurements in five (listed by Devreese, arXiv:cond-mat/0004497) and was half of it in CuCl (whose measured phonon we took from memory), and holes, edges of d or f bands and compounds of Pb, Bi or Po weren't tested."}, "notes": ["Spin–orbit coupling is left out. Where an edge is made of the levels of W, other than s levels, it can change that carrier's mass severalfold, and the other values change with the mass.", "Masses are in electron masses, at the polar phonons' energy from each band edge, and α is the Fröhlich coupling. The model leaves out short-range forces, which can trap a carrier whatever its α.", "Here k is in the reciprocal vectors of the cell that is given.", "The remaining notes are on the crystal's structure and ground state.", "In a wide-gap oxide of Ti, V, Nb, Ta, Mo or W, the gap in r²SCAN is typically 0 to 15% below the measured edge of absorption, by our tests.", "With spin–orbit coupling a gap in r²SCAN is usually too narrow, so it needn't be nearer the real one than the gap without."], "values": {"electron_frohlich_coupling": null, "electron_polaron_binding_meV": null, "electron_polaron_mass_m_e": null, "hole_frohlich_coupling": null, "hole_polaron_binding_meV": null, "hole_polaron_mass_m_e": null, "mean_longitudinal_polar_phonon_meV": 72}, "structure": {"cell": {"a": 5.742, "c": 14.937}, "sites": [["Sr", "3a", 0, 0, 0], ["Ca", "3a", 0, 0, 0.2203], ["Ca", "3a", 0, 0, 0.7256], ["W", "3a", 0, 0, 0.5159], ["O", "9b", 0.0668, 0.3649, 0.1183], ["O", "9b", 0.0734, 0.6706, 0.2679]], "relaxed_in": "r²SCAN", "starting_structure": "a calculated one from the Alexandria database"}, "ground_state": {"method": "r²SCAN", "program": "dft", "energy_above_hull_meV_per_atom": 81, "magnetic_order": "none"}, "notes_on_the_results": {"notes": ["ε∞ is 3.78 and ε₀ is 14.4, and 1/ε∞ − 1/ε₀, as a mean over directions, is 0.195. The longitudinal polar modes that screen most lie between 39 and 89 meV.", "Electrons, at Γ: the conductivity mass is 7.2, and α uses ⟨√m⟩² = 12. Summed over the polar modes, α is 9.17, and with a mean phonon of 73 meV the length √(ħ/2mω) is 2.1 Å. The polaron is bound by 857 meV, and its mass is 1000. With the band's anisotropy, the coupling is taken to add to the polaron's mass as α = 10.43 would in a round band. By direction and band, the masses run from about 4.8 to 30 or more, so one mass stands for them only roughly. The polaron's binding and mass are unsure, since so strongly coupled a carrier may well trap itself and hop, which a large polaron's model doesn't describe. None of these numbers for the electrons counts as a value, since in r²SCAN another valley at a point near k = (0.41, −0.14, 0.42), or a flat stretch of the band, lies within 0.05 eV of their edge, and the model leaves that out.", "Holes, at the zone-boundary point k = (0, 0, 1.5): the conductivity mass is 4.9, and α uses ⟨√m⟩² = 6.6. Summed over the polar modes, α is 7.04, and with a mean phonon of 72 meV the length √(ħ/2mω) is 2.8 Å. The polaron is bound by 588 meV, and its mass is 89. The polaron's binding and mass are unsure, since so strongly coupled a carrier may well trap itself and hop, which a large polaron's model doesn't describe. None of these numbers for the holes counts as a value, since in r²SCAN another valley at a point near k = (0.37, 0.01, 0.85), or a flat stretch of the band, lies within 0.05 eV of their edge, and the model leaves that out."]}, "run_times": {"this_property": ["r²SCAN DFPT Γ-point phonons, permittivity and Born charges with their ground state (10 atoms, 4×4×4 k-mesh, further k-points of its own for the field's response): 24 s on 16 vCPUs (Intel Xeon).", "r²SCAN single point with band energies, 7 runs (10 atoms, 4×4×4 k-mesh): from 10 s (bands at 15 k-points) to 21 s (bands at 77 k-points) on 4 vCPUs, summing to 88 s.", "Together these used 12 vCPU-minutes."]}}